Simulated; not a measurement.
{"stack_from_the_bottom_up": "Ni2Al3(11-20) | 7 atomic planes of Ta-terminated rock-salt TaN(111) | Ni2Al3(11-20)", "subject": "The electrical resistance and the adhesion of a thin crystalline layer between two conductors, as at the floor of a via in a chip's wiring.", "series": ["Conductors on both sides of 7 atomic planes of Ta-terminated rock-salt TaN(111) (what changes is the conductor, and with it the match of the lattices)", "Liners between two crystals of Ni2Al3(11-20) (what changes is the liner, which is one sheet, a film of about 1 nm, or a few such films)"], "method": {"structure": "Plane-wave PAW r²SCAN in our DFT code, at 0 K, with a smooth cutoff centred on 510 eV and no spin–orbit coupling. The slab has 312 atoms and 135 Å², with vacuum beyond it and a dipole correction. Its crystals share one plane lattice, at which each bulk was relaxed along the normal. Each lead's outer planes keep that bulk's spacing, and the upper ones move as one block. The rest was relaxed with 8 k-points in the plane and 0.2 eV of Gaussian smearing, without spin.", "search": "The learned potentials PET-MAD-XS and PET-MAD proposed forms, in 405 relaxations and short anneals. Those varied each crystal's translation and twin, and the number of each lead's atoms at its face (by whole formula units), which come from or go to its bulk. 2 of 2 independent searches ended within 0.01 J/m² of PET-MAD's lowest. r²SCAN relaxed 6 forms, and the lowest that kept both leads' crystals whole is given. The faces, their terminations and orientation, and the repeat were chosen, and not searched. The interfaces were kept sharp, so mixing and reaction weren't tried. A separate search, which let N move, follows the structure.", "resistance": "Landauer transmission at zero bias between two semi-infinite perfect crystals, from plane-wave PAW DFT in our DFT code, in r²SCAN, PBEsol and LAK (the meta-GGA of Lebeda, Aschebrock and Kümmel), all on one structure. The junction's potential comes from a slab of 512 atoms, with about 15 Å or more of each crystal, k-points that span 38 Å or more, a Gaussian smearing of 0.1 eV and no search for lower electronic states. Each crystal's potential comes from a bulk run of its own. The plane waves fade out smoothly around 510 eV in r²SCAN, 480 eV in PBEsol and 570 eV in LAK. The conductance per area, G, is averaged over the electrons' energies at 300 K, with the atoms at rest, and is summed over 38 inequivalent k-points in r²SCAN, on a fixed mesh of 12×6. With G₁ and G₂ the perfect crystals' ballistic conductances, the specific resistance is 1/G − (1/G₁ + 1/G₂)/2, a formula that takes the arriving electrons' directions to be randomised. 1 fΩ m² is 10⁻¹⁵ Ω m².", "adhesion": "The work of adhesion parts two materials. A bare lead is left with a perfect, pure face, for which any atoms come from or go to its bulk, and a film stays on its other side. The stack has the same layers from both ends, so only its upper side was parted. Each half keeps the stack's plane lattice, and was shaken and relaxed by r²SCAN, with no search for reconstructions. The energies are single points with 14 k-points and 0.15 eV of smearing, extrapolated to none, each with a search for lower electronic states, which tries other magnetic orders in r²SCAN only. PBEsol and RPBE use r²SCAN's structures, scaled evenly to their own mean volume of the two leads."}, "checks_and_errors": {"resistance": "This method missed its lab check. On sharp joins of 27 pairs of elemental metals, the main method differed from the resistances measured in cold, mostly sputtered multilayers by a factor of 1.8 on average, with 16 too high, and several off by over threefold. A magnet counted by a quarter of the sum of its two spins' resistances. Without the 4 pairs that mix most in those samples the mean factor was 1.6. Where two pairs' measurements differ by over 75%, it ordered them rightly 83% of the time. Through a layer of h-BN it was many orders of magnitude under the one measurement, whose transferred sheet may not have been in clean contact. We found no usable measurement for a conducting liner, a residue or a compound's join. As a second code, SIESTA with TBtrans repeated 88 of our smaller junctions in PBEsol, on the same structures and by the same formula. Of those, 53 had a liner or residue, and 81 were drawn at random. It gave no result on 2 more. It hadn't finished 2 more. Our DFT code's whole resistance differed from SIESTA's by a median 1.9%, and by at most 17%.", "adhesion": "Works of adhesion missed our lab check, on 12 similar pairs, nearly all with Cu. Clean cells at 0 K differed from the measurements, most of which were made hot, by 99% of their size on average (10 too high).", "our_tests_of_these_stacks": "In 12 stacks, longer leads with refined k-points moved the resistance by under 4%, but by 9% through graphene. In eight, denser k-points moved the work by under 1%. Relaxing 4 Å more of each lead moved the work by up to 3%, and the resistance by up to 4% in six joins and by 5, 9 and 21% through three crystalline films. In 11 such stacks drawn at random, a search of twice the effort from another seed found a form over 0.01 J/m² lower once, by 0.08 J/m². The match matters more: Mo(001) | TiN(001) | Mo(001) had about three times the resistance and twice the adhesion with Mo[100] along TiN[110], atom for atom, as with their cube axes aligned, at 8:9 cells. ", "limits": "The film has no vacancies or grain boundaries, and its atoms are at rest, so it lacks a real film's own resistivity, and its resistance needn't rise with its thickness. A real liner is often amorphous, off its formula or oxidised. A small repeat has no widely spaced misfit dislocations, and fixes the crystals' orientation and strain. The given work keeps TaN's Ta face ideal, both in the stack and bare, though the bare face is only a local minimum. "}, "layers_in_r²SCAN": {"lower Ni2Al3": {"crystal": "D513", "surface_cells": 4, "principal_strains_in_the_plane_percent": [0.8, -1.0], "strain_along_the_normal_percent": 0.1}, "TaN": {"crystal": "rock salt", "surface_cells": 16, "principal_strains_in_the_plane_percent": [2.1, -1.5], "height_from_its_lowest_atom_to_its_highest_A": 7.94, "mean_and_largest_distance_of_an_atom_from_its_crystal's_site_A": [0.16, 0.24], "least_angle_between_its_closest_rows_of_metal_atoms_and_those_of_the_crystal_below_deg": 0}, "upper Ni2Al3": {"crystal": "D513", "surface_cells": 4, "principal_strains_in_the_plane_percent": [0.8, -1.0], "strain_along_the_normal_percent": 0.1, "least_angle_between_its_closest_rows_of_metal_atoms_and_those_of_the_crystal_below_deg": 0}, "atoms_added_to_the_lower_and_the_upper_lead's_perfect_face": [0, 0]}, "resistance": {"by_method": {"r²SCAN": {"specific_resistance_fOhm_m2": 3.6, "conductance_per_fOhm_m2": 0.1859, "perfect_crystal's_ballistic_conductance_per_fOhm_m2": 0.564, "percent_of_channels_reflected": 67.0, "change_in_the_resistance_on_every_other_k_point_percent": -0.8}, "PBEsol": {"specific_resistance_fOhm_m2": 3.42, "conductance_per_fOhm_m2": 0.1955, "perfect_crystal's_ballistic_conductance_per_fOhm_m2": 0.59, "percent_of_channels_reflected": 66.9, "change_in_the_resistance_on_every_other_k_point_percent": -0.2}, "LAK": {"specific_resistance_fOhm_m2": 3.78, "conductance_per_fOhm_m2": 0.1785, "perfect_crystal's_ballistic_conductance_per_fOhm_m2": 0.549, "percent_of_channels_reflected": 67.5, "change_in_the_resistance_on_every_other_k_point_percent": -1.0}}, "range_across_methods_as_percent_of_their_mean": 10.0, "what_it_adds_to_a_via_of_10_by_10_nm_in_r²SCAN_ohm": 36.0}, "adhesion": {"TaN | upper Ni2Al3": {"work_of_adhesion_J_m2": {"r²SCAN": 3.98, "PBEsol": 4.14, "RPBE": 3.4}, "work_functions_of_the_parted_faces_in_r²SCAN_eV": {"lower half": 4.95, "upper half": 4.8}}}, "other_low_forms": [{"r²SCAN_energy_over_the_given_form_J_m2": 0.01, "r²SCAN_specific_resistance_fOhm_m2": 3.99}], "with_copper_for_comparison": {"Cu(111) | 7 atomic planes of Ta-terminated rock-salt TaN(111) | Cu(111)": {"specific_resistance_fOhm_m2": {"r²SCAN": 2.15, "PBEsol": 2.08, "LAK": 2.22}, "least_work_of_adhesion_J_m2": {"r²SCAN": 4.02, "PBEsol": 4.27, "RPBE": 3.26}, "notes": ["These values are for the TaN's ideal Ta face. The lowest form that we found with N moved out from beneath such a face (2 N at the lower face and 2 N at the upper face, where each plane has 9 sites) is 0.63 J/m² lower in r²SCAN (8% of the two interfaces' summed works). Its resistance in fΩ m² is 3.26 in r²SCAN, 3.02 in PBEsol and 3.39 in LAK. Parting that form where it has such N takes 3.08 and 3.06 J/m² in r²SCAN, counted to bare TaN that keeps the moved N, and not to the ideal bare face, which mostly lies higher. That form also has the other twin and another number of atoms at a conductor's face."]}}, "bonds_and_charges_in_r²SCAN": {"lower Ni2Al3 | TaN": {"spacing_of_the_two_first_layers_A": 2.19, "their_ranges_of_heights_A": [0.39, 0.3], "pairs_of_the_two_materials": {"Al-N": {"shortest_A": 3.53}, "Al-Ta": {"shortest_A": 2.64, "within_3.19_A": {"per_nm2": 24.5, "mean_A": 2.86}}, "Ni-N": {"shortest_A": 3.32}, "Ni-Ta": {"shortest_A": 2.51, "within_3.3_A": {"per_nm2": 17.1, "mean_A": 2.82}}}, "atoms_at_the_interface": {"lower Ni2Al3": {"Ni": {"atoms": 8, "mean_bader_charge_e": -1.74}, "Al": {"atoms": 12, "mean_bader_charge_e": 1.23}}, "TaN": {"Ta": {"atoms": 16, "mean_bader_charge_e": 0.99}}}}, "TaN | upper Ni2Al3": {"spacing_of_the_two_first_layers_A": 2.19, "their_ranges_of_heights_A": [0.3, 0.39], "pairs_of_the_two_materials": {"N-Al": {"shortest_A": 3.53}, "N-Ni": {"shortest_A": 3.32}, "Ta-Al": {"shortest_A": 2.64, "within_3.19_A": {"per_nm2": 24.5, "mean_A": 2.86}}, "Ta-Ni": {"shortest_A": 2.51, "within_3.3_A": {"per_nm2": 17.1, "mean_A": 2.82}}}, "atoms_at_the_interface": {"TaN": {"Ta": {"atoms": 16, "mean_bader_charge_e": 0.99}}, "upper Ni2Al3": {"Ni": {"atoms": 8, "mean_bader_charge_e": -1.74}, "Al": {"atoms": 12, "mean_bader_charge_e": 1.23}}}}, "the leads' deeper relaxed planes": {"lower Ni2Al3": {"Ni": {"atoms": 16, "mean_bader_charge_e": -2.82}, "Al": {"atoms": 24, "mean_bader_charge_e": 1.78}}, "upper Ni2Al3": {"Ni": {"atoms": 16, "mean_bader_charge_e": -2.82}, "Al": {"atoms": 24, "mean_bader_charge_e": 1.78}}}, "net_bader_charge_e_per_nm2": {"lower Ni2Al3": -1.1, "TaN": 2.2, "upper Ni2Al3": -1.1}}, "notes": ["These values are for the TaN's ideal Ta face. The lowest form that we found with N moved out from beneath such a face (4 N at the lower face and 4 N at the upper face, where each plane has 16 sites) is 0.70 J/m² lower in r²SCAN (9% of the two interfaces' summed works). Its resistance in fΩ m² is 5.13 in r²SCAN, 4.46 in PBEsol and 5.56 in LAK. Parting that form where it has such N takes 3.06 and 2.98 J/m² in r²SCAN, counted to bare TaN that keeps the moved N, and not to the ideal bare face, which mostly lies higher."], "structure": {"about": "The relaxed slab. Its first 40 atoms and its next 40 are perfect crystal, which the lower and the upper lead continue.", "cell_A": [[8.3917, 0.0, 0.0], [-2.5864, 16.0522, 0.0], [0.0, 0.0, 42.0]], "atoms_A": [["Ni", 5.189, 8.779, 8.505], ["Ni", 2.445, 12.793, 8.505], ["Ni", 2.287, 0.753, 8.505], ["Ni", -0.458, 4.766, 8.505], ["Ni", 0.616, 7.273, 8.505], ["Ni", 6.263, 11.286, 8.505], ["Ni", 3.519, 15.299, 8.505], ["Ni", 3.36, 3.26, 8.505], ["Al", 6.561, 6.76, 8.505], ["Al", 3.817, 10.773, 8.505], ["Al", 1.072, 14.786, 8.505], ["Al", 0.914, 2.747, 8.505], ["Al", -0.756, 9.292, 8.505], ["Al", 4.891, 13.305, 8.505], ["Al", 4.733, 1.266, 8.505], ["Al", 1.989, 5.279, 8.505], ["Al", 2.903, 8.026, 8.505], ["Al", 0.158, 12.039, 8.505], ["Al", 0.0, 0.0, 8.505], ["Al", 5.647, 4.013, 8.505], ["Ni", 2.366, 6.773, 6.5], ["Ni", -0.379, 10.786, 6.5], ["Ni", 5.268, 14.799, 6.5], ["Ni", 5.11, 2.76, 6.5], ["Ni", 6.184, 5.266, 6.5], ["Ni", 3.44, 9.279, 6.5], ["Ni", 0.695, 13.292, 6.5], ["Ni", 0.537, 1.253, 6.5], ["Al", 3.738, 4.754, 6.5], ["Al", 0.993, 8.767, 6.5], ["Al", -1.751, 12.78, 6.5], ["Al", 6.482, 0.741, 6.5], ["Al", 4.812, 7.286, 6.5], ["Al", 2.068, 11.299, 6.5], ["Al", -0.677, 15.312, 6.5], ["Al", 7.557, 3.272, 6.5], ["Al", 0.079, 6.02, 6.5], ["Al", 5.726, 10.033, 6.5], ["Al", 2.982, 14.046, 6.5], ["Al", 2.824, 2.007, 6.5], ["Al", 5.691, 15.561, 32.642], ["Al", 0.044, 11.548, 32.642], ["Al", 2.788, 7.535, 32.642], ["Al", 5.533, 3.522, 32.642], ["Al", 0.958, 14.295, 32.642], ["Al", 3.703, 10.282, 32.642], ["Al", 6.447, 6.269, 32.642], ["Al", 0.8, 2.256, 32.642], ["Al", 4.619, 0.775, 32.642], ["Al", 4.777, 12.814, 32.642], ["Al", -0.87, 8.801, 32.642], ["Al", 1.874, 4.788, 32.642], ["Ni", 2.173, 0.262, 32.642], ["Ni", 2.331, 12.301, 32.642], ["Ni", 5.075, 8.288, 32.642], ["Ni", -0.572, 4.275, 32.642], ["Ni", 3.404, 14.808, 32.642], ["Ni", 6.149, 10.795, 32.642], ["Ni", 0.502, 6.782, 32.642], ["Ni", 3.246, 2.769, 32.642], ["Al", 2.868, 13.555, 34.647], ["Al", 5.612, 9.542, 34.647], ["Al", -0.035, 5.528, 34.647], ["Al", 2.709, 1.515, 34.647], ["Al", -1.865, 12.289, 34.647], ["Al", 0.879, 8.276, 34.647], ["Al", 3.624, 4.263, 34.647], ["Al", 6.368, 0.25, 34.647], ["Al", -0.791, 14.821, 34.647], ["Al", 1.953, 10.807, 34.647], ["Al", 4.698, 6.794, 34.647], ["Al", 7.442, 2.781, 34.647], ["Ni", 5.154, 14.308, 34.647], ["Ni", -0.493, 10.295, 34.647], ["Ni", 2.252, 6.282, 34.647], ["Ni", 4.996, 2.269, 34.647], ["Ni", 0.581, 12.801, 34.647], ["Ni", 3.325, 8.788, 34.647], ["Ni", 6.07, 4.775, 34.647], ["Ni", 0.423, 0.762, 34.647], ["Ni", 5.263, 14.813, 14.712], ["Ni", 4.067, 0.139, 14.543], ["Ni", 2.421, 6.67, 14.615], ["Ni", -0.261, 10.605, 14.627], ["Ni", 0.661, 13.383, 14.69], ["Ni", 0.444, 1.575, 14.725], ["Ni", 7.32, 6.103, 14.678], ["Ni", 3.507, 9.084, 14.688], ["Al", -1.749, 12.781, 14.527], ["Al", 6.413, 0.721, 14.571], ["Al", 4.029, 4.778, 14.333], ["Al", 0.415, 8.198, 14.529], ["Al", -0.824, 15.567, 14.494], ["Al", 7.021, 3.437, 14.535], ["Al", 5.123, 7.299, 14.46], ["Al", 2.127, 11.067, 14.494], ["Al", 3.048, 13.792, 14.589], ["Al", 2.887, 2.355, 14.521], ["Al", 1.005, 4.669, 14.643], ["Al", 5.759, 10.044, 14.512], ["Ni", 2.443, 12.74, 12.552], ["Ni", 2.3, 0.848, 12.602], ["Ni", -0.44, 4.747, 12.573], ["Ni", 5.185, 8.76, 12.484], ["Ni", 6.291, 11.295, 12.548], ["Ni", 3.459, 15.316, 12.632], ["Ni", 3.415, 3.339, 12.423], ["Ni", 0.61, 7.178, 12.481], ["Al", 3.856, 10.748, 12.514], ["Al", 1.029, 14.737, 12.557], ["Al", 0.888, 2.781, 12.506], ["Al", 6.638, 6.798, 12.347], ["Al", 4.899, 13.336, 12.547], ["Al", 4.708, 1.304, 12.44], ["Al", 2.079, 5.31, 12.342], ["Al", -0.731, 9.317, 12.44], ["Al", 0.179, 12.011, 12.593], ["Al", 8.333, 0.091, 12.595], ["Al", 5.672, 4.036, 12.364], ["Al", 2.869, 8.02, 12.57], ["Ni", -0.377, 10.799, 10.517], ["Ni", 5.265, 14.812, 10.55], ["Ni", 5.12, 2.725, 10.466], ["Ni", 2.377, 6.786, 10.485], ["Ni", 3.427, 9.281, 10.518], ["Ni", 0.696, 13.3, 10.55], ["Ni", 0.534, 1.25, 10.546], ["Ni", 6.201, 5.287, 10.454], ["Al", 1.001, 8.761, 10.495], ["Al", -1.745, 12.794, 10.533], ["Al", 6.491, 0.737, 10.506], ["Al", 3.779, 4.767, 10.414], ["Al", 2.062, 11.293, 10.516], ["Al", -0.679, 15.329, 10.546], ["Al", 7.569, 3.276, 10.495], ["Al", 4.796, 7.294, 10.489], ["Al", 5.726, 10.037, 10.502], ["Al", 2.975, 14.061, 10.537], ["Al", 2.799, 2.033, 10.49], ["Al", 0.101, 5.983, 10.473], ["Ta", 4.751, 13.326, 16.793], ["Ta", 1.758, 12.395, 16.833], ["Ta", -1.341, 11.317, 16.838], ["Ta", 4.121, 10.408, 16.762], ["Ta", 1.24, 9.412, 16.731], ["Ta", 6.601, 8.372, 16.656], ["Ta", 3.581, 7.311, 16.789], ["Ta", 0.61, 6.43, 16.751], ["Ta", 5.906, 5.343, 16.609], ["Ta", 2.975, 4.329, 16.727], ["Ta", 0.075, 3.305, 16.907], ["Ta", 5.401, 2.314, 16.605], ["Ta", 2.476, 1.182, 16.86], ["Ta", 7.94, 0.314, 16.856], ["Ta", 2.313, 15.334, 16.769], ["Ta", -0.683, 14.291, 16.799], ["N", 4.138, 15.031, 18.009], ["N", 1.015, 14.01, 18.138], ["N", -1.817, 13.049, 18.073], ["N", 3.432, 12.022, 18.133], ["N", 0.605, 11.033, 17.999], ["N", 5.809, 9.959, 18.108], ["N", 3.056, 9.016, 17.974], ["N", -0.112, 7.99, 18.078], ["N", 5.506, 7.012, 17.953], ["N", 2.307, 5.959, 18.092], ["N", -0.636, 5.061, 17.861], ["N", 4.781, 3.936, 18.049], ["N", 1.968, 2.962, 18.017], ["N", 7.054, 1.942, 18.041], ["N", 4.376, 1.007, 17.976], ["N", -1.411, 15.946, 18.171], ["Ta", 5.813, 14.527, 19.452], ["Ta", 2.839, 13.839, 19.293], ["Ta", -0.127, 12.502, 19.423], ["Ta", 5.236, 11.818, 19.259], ["Ta", 2.292, 10.492, 19.369], ["Ta", -0.733, 9.781, 19.197], ["Ta", 4.707, 8.473, 19.371], ["Ta", 1.737, 7.78, 19.231], ["Ta", 7.127, 6.454, 19.359], ["Ta", 4.167, 5.752, 19.209], ["Ta", 1.064, 4.532, 19.31], ["Ta", 6.623, 3.746, 19.236], ["Ta", 3.606, 2.464, 19.398], ["Ta", 0.562, 1.779, 19.229], ["Ta", 5.98, 0.487, 19.413], ["Ta", 0.434, 15.819, 19.253], ["N", 7.878, 0.342, 20.505], ["N", 1.984, 15.282, 20.713], ["N", -0.658, 14.341, 20.521], ["N", 4.408, 13.264, 20.693], ["N", 1.766, 12.336, 20.5], ["N", -1.566, 11.255, 20.647], ["N", 4.184, 10.327, 20.453], ["N", 0.859, 9.251, 20.625], ["N", 6.607, 8.309, 20.434], ["N", 3.3, 7.197, 20.642], ["N", 0.63, 6.322, 20.492], ["N", 5.708, 5.197, 20.634], ["N", 2.973, 4.316, 20.432], ["N", -0.186, 3.223, 20.716], ["N", 5.47, 2.341, 20.513], ["N", 2.157, 1.218, 20.655], ["Ta", -1.536, 15.811, 21.916], ["Ta", 3.885, 15.118, 21.775], ["Ta", 0.933, 13.81, 21.95], ["Ta", -2.091, 13.099, 21.777], ["Ta", 3.356, 11.773, 21.888], ["Ta", 0.328, 11.089, 21.724], ["Ta", 5.753, 9.752, 21.853], ["Ta", 2.779, 9.064, 21.695], ["Ta", -0.234, 7.773, 21.894], ["Ta", 5.198, 7.052, 21.734], ["Ta", 2.224, 5.76, 21.919], ["Ta", -0.819, 5.075, 21.749], ["Ta", 4.556, 3.792, 21.911], ["Ta", 1.723, 3.007, 21.837], ["Ta", 7.011, 1.787, 21.938], ["Ta", 4.052, 1.085, 21.789], ["N", 0.48, 1.579, 23.055], ["N", 5.672, 0.527, 23.194], ["N", 0.313, 15.601, 23.07], ["N", 5.536, 14.575, 23.172], ["N", 2.783, 13.632, 23.039], ["N", -0.405, 12.558, 23.148], ["N", 5.16, 11.569, 23.013], ["N", 2.018, 10.542, 23.074], ["N", -0.815, 9.581, 23.009], ["N", 4.455, 8.56, 23.138], ["N", 1.612, 7.645, 22.976], ["N", 6.803, 6.532, 23.17], ["N", 4.124, 5.597, 23.105], ["N", 0.818, 4.577, 23.131], ["N", 6.398, 3.602, 23.098], ["N", 3.423, 2.478, 23.286], ["Ta", 2.177, 1.108, 24.396], ["Ta", 7.598, 0.228, 24.357], ["Ta", 1.992, 15.219, 24.491], ["Ta", -1.04, 14.178, 24.416], ["Ta", 4.471, 13.183, 24.384], ["Ta", 1.541, 12.274, 24.31], ["Ta", -1.558, 11.195, 24.314], ["Ta", 3.841, 10.265, 24.354], ["Ta", 0.883, 9.299, 24.348], ["Ta", 6.279, 8.257, 24.378], ["Ta", 3.239, 7.225, 24.291], ["Ta", 0.311, 6.357, 24.287], ["Ta", 5.777, 5.225, 24.541], ["Ta", 2.711, 4.233, 24.241], ["Ta", -0.188, 3.209, 24.42], ["Ta", 5.272, 2.196, 24.537], ["Ni", 3.33, 8.776, 26.435], ["Ni", 7.112, 7.398, 26.603], ["Ni", 0.367, 0.866, 26.532], ["Ni", 0.463, 12.983, 26.521], ["Ni", -0.461, 10.207, 26.457], ["Ni", 2.343, 5.961, 26.422], ["Ni", 3.859, 1.432, 26.469], ["Ni", 5.086, 14.505, 26.458], ["Al", 1.95, 10.808, 26.619], ["Al", 4.765, 6.815, 26.577], ["Al", 7.152, 2.758, 26.815], ["Al", -0.213, 15.391, 26.618], ["Al", 1.025, 8.021, 26.653], ["Al", 4.16, 4.099, 26.612], ["Al", 6.056, 0.238, 26.687], ["Al", -1.925, 12.522, 26.654], ["Al", 5.544, 9.797, 26.558], ["Al", -0.099, 5.181, 26.626], ["Al", 1.783, 2.868, 26.504], ["Al", 2.834, 13.545, 26.635], ["Ni", 6.15, 10.849, 28.595], ["Ni", 0.488, 6.688, 28.545], ["Ni", 3.228, 2.789, 28.574], ["Ni", 3.408, 14.828, 28.663], ["Ni", 2.302, 12.293, 28.599], ["Ni", 5.134, 8.272, 28.515], ["Ni", -0.626, 4.197, 28.723], ["Ni", 2.178, 0.358, 28.666], ["Al", 4.737, 12.84, 28.633], ["Al", -0.828, 8.851, 28.59], ["Al", 1.9, 4.756, 28.641], ["Al", 4.542, 0.737, 28.8], ["Al", 3.695, 10.252, 28.6], ["Al", 6.471, 6.232, 28.707], ["Al", 0.71, 2.226, 28.805], ["Al", 0.933, 14.271, 28.707], ["Al", 0.023, 11.577, 28.555], ["Al", 2.847, 7.445, 28.552], ["Al", 5.508, 3.5, 28.782], ["Al", 5.724, 15.568, 28.577], ["Ni", 0.579, 12.788, 30.631], ["Ni", 3.329, 8.776, 30.597], ["Ni", 6.06, 4.81, 30.681], ["Ni", 0.411, 0.749, 30.662], ["Ni", 5.167, 14.306, 30.629], ["Ni", -0.494, 10.287, 30.597], ["Ni", 2.254, 6.286, 30.601], ["Ni", 4.979, 2.249, 30.693], ["Al", -0.799, 14.827, 30.652], ["Al", 1.947, 10.794, 30.614], ["Al", 4.689, 6.799, 30.64], ["Al", 7.401, 2.769, 30.733], ["Al", -1.86, 12.294, 30.631], ["Al", 0.881, 8.258, 30.601], ["Al", 3.611, 4.259, 30.652], ["Al", 6.384, 0.241, 30.658], ["Al", 2.867, 13.55, 30.645], ["Al", 5.618, 9.527, 30.61], ["Al", -0.011, 5.503, 30.657], ["Al", 2.687, 1.552, 30.674]]}, "forms_with_N_moved_into_an_interface": {"method": "A separate search moved N from the plane just beneath either Ta face into the interface, and left vacancies. An N counts as moved if it ends beyond the outer Ta plane's mean height. In 540 relaxations, the learned potentials PET-MAD-XS and PET-MAD varied how many moved, their places and the crystals' translation. r²SCAN relaxed their lowest form for 5 counts of moved N. The share between the two faces is the potentials' choice, and an energy covers both. N wasn't taken from deeper planes or dissolved in a neighbour, so a lower form may well exist, and no barrier was calculated. The single points, transmissions and partings are made as for the given form, and the last two only where this one is lower.", "r²SCAN_energy_over_the_lowest_ideal_form_on_the_relaxations'_k_points_J_m2": {"0 N at the lower face and 1 at the upper": 0.01, "3 N at the lower face and 4 at the upper": -0.6, "4 N at the lower face and 4 at the upper": -0.69, "5 N at the lower face and 4 at the upper": -0.66, "6 N at the lower face and 4 at the upper": -0.62}, "the_lowest": {"form": "At lower Ni2Al3 | TaN, 4 N, for a plane's 16, lie 1.0 to 1.2 Å beyond the mean height of the TaN's outer Ta plane, and 1.9 to 2.1 Å from the nearest atom (Al) of the other material. At TaN | upper Ni2Al3, 4 N, for a plane's 16, lie 0.9 to 1.1 Å beyond the mean height of the TaN's outer Ta plane, and 1.9 to 2.0 Å from the nearest atom (Al or Ni) of the other material.", "single_point_energy_over_the_given_form_J_m2": {"r²SCAN": -0.7, "PBEsol": -0.52, "RPBE": -0.69}, "specific_resistance_fOhm_m2": {"r²SCAN": 5.13, "PBEsol": 4.46, "LAK": 5.56}, "work_of_adhesion_with_the_moved_N_left_on_the_TaN_J_m2": {"lower Ni2Al3 | TaN": {"r²SCAN": 3.06, "PBEsol": 3.26, "RPBE": 2.51}, "TaN | upper Ni2Al3": {"r²SCAN": 2.98, "PBEsol": 3.15, "RPBE": 2.42}}, "notes": ["Its work is counted to a bare face that keeps that N, whereas the given form's is counted to the ideal one. So it can be the smaller though this stack is lower, and a cut that takes the N from the TaN wasn't tried.", "The TaN's distortion and the other material's face can change too, so the changes in energy and resistance needn't be the moved N's alone."], "structure": {"about": "The relaxed slab. Its first 40 atoms and its next 40 are perfect crystal, which the lower and the upper lead continue.", "cell_A": [[8.3917, 0.0, 0.0], [-2.5864, 16.0522, 0.0], [0.0, 0.0, 42.0]], "atoms_A": [["Ni", 5.189, 8.779, 8.505], ["Ni", 2.445, 12.793, 8.505], ["Ni", 2.287, 0.753, 8.505], ["Ni", -0.458, 4.766, 8.505], ["Ni", 0.616, 7.273, 8.505], ["Ni", 6.263, 11.286, 8.505], ["Ni", 3.519, 15.299, 8.505], ["Ni", 3.36, 3.26, 8.505], ["Al", 6.561, 6.76, 8.505], ["Al", 3.817, 10.773, 8.505], ["Al", 1.072, 14.786, 8.505], ["Al", 0.914, 2.747, 8.505], ["Al", -0.756, 9.292, 8.505], ["Al", 4.891, 13.305, 8.505], ["Al", 4.733, 1.266, 8.505], ["Al", 1.989, 5.279, 8.505], ["Al", 2.903, 8.026, 8.505], ["Al", 0.158, 12.039, 8.505], ["Al", 0.0, 0.0, 8.505], ["Al", 5.647, 4.013, 8.505], ["Ni", 2.366, 6.773, 6.5], ["Ni", -0.379, 10.786, 6.5], ["Ni", 5.268, 14.799, 6.5], ["Ni", 5.11, 2.76, 6.5], ["Ni", 6.184, 5.266, 6.5], ["Ni", 3.44, 9.279, 6.5], ["Ni", 0.695, 13.292, 6.5], ["Ni", 0.537, 1.253, 6.5], ["Al", 3.738, 4.754, 6.5], ["Al", 0.993, 8.767, 6.5], ["Al", -1.751, 12.78, 6.5], ["Al", 6.482, 0.741, 6.5], ["Al", 4.812, 7.286, 6.5], ["Al", 2.068, 11.299, 6.5], ["Al", -0.677, 15.312, 6.5], ["Al", 7.557, 3.272, 6.5], ["Al", 0.079, 6.02, 6.5], ["Al", 5.726, 10.033, 6.5], ["Al", 2.982, 14.046, 6.5], ["Al", 2.824, 2.007, 6.5], ["Al", 3.456, 3.908, 32.657], ["Al", 3.614, 15.947, 32.657], ["Al", 6.358, 11.934, 32.657], ["Al", 0.711, 7.921, 32.657], ["Al", 7.114, 2.642, 32.657], ["Al", -1.119, 14.681, 32.657], ["Al", 1.625, 10.668, 32.657], ["Al", 4.37, 6.655, 32.657], ["Al", -0.203, 5.174, 32.657], ["Al", 2.541, 1.161, 32.657], ["Al", 2.7, 13.2, 32.657], ["Al", 5.444, 9.187, 32.657], ["Ni", 5.742, 4.662, 32.657], ["Ni", 0.095, 0.649, 32.657], ["Ni", 0.253, 12.688, 32.657], ["Ni", 2.998, 8.675, 32.657], ["Ni", 1.169, 3.155, 32.657], ["Ni", 1.327, 15.194, 32.657], ["Ni", 4.072, 11.181, 32.657], ["Ni", 6.816, 7.168, 32.657], ["Al", 0.632, 1.902, 34.662], ["Al", 0.79, 13.941, 34.662], ["Al", 3.535, 9.928, 34.662], ["Al", 6.279, 5.915, 34.662], ["Al", 4.291, 0.636, 34.662], ["Al", 4.449, 12.675, 34.662], ["Al", -1.198, 8.662, 34.662], ["Al", 1.546, 4.649, 34.662], ["Al", 5.365, 3.168, 34.662], ["Al", 5.523, 15.207, 34.662], ["Al", -0.124, 11.194, 34.662], ["Al", 2.62, 7.181, 34.662], ["Ni", 2.919, 2.655, 34.662], ["Ni", 3.077, 14.694, 34.662], ["Ni", 5.821, 10.681, 34.662], ["Ni", 0.174, 6.668, 34.662], ["Ni", 6.737, 1.148, 34.662], ["Ni", -1.497, 13.187, 34.662], ["Ni", 1.248, 9.174, 34.662], ["Ni", 3.992, 5.161, 34.662], ["Ni", 5.152, 14.844, 14.628], ["Ni", 4.035, 0.109, 14.497], ["Ni", 2.573, 6.69, 14.668], ["Ni", -0.255, 10.667, 14.704], ["Ni", 0.556, 13.444, 14.736], ["Ni", 0.327, 1.266, 14.469], ["Ni", 7.357, 6.173, 14.783], ["Ni", 3.428, 9.114, 14.727], ["Al", -1.816, 12.804, 14.547], ["Al", 6.317, 0.771, 14.612], ["Al", 4.067, 4.893, 14.204], ["Al", 0.584, 8.273, 14.649], ["Al", -0.849, 15.34, 14.234], ["Al", 7.237, 3.295, 14.427], ["Al", 5.127, 7.365, 14.556], ["Al", 2.173, 11.169, 14.54], ["Al", 2.96, 13.867, 14.602], ["Al", 2.872, 2.247, 14.309], ["Al", 1.053, 4.863, 14.676], ["Al", 5.758, 10.081, 14.565], ["Ni", 2.427, 12.741, 12.559], ["Ni", 2.266, 0.798, 12.524], ["Ni", -0.402, 4.759, 12.598], ["Ni", 5.2, 8.786, 12.55], ["Ni", 6.268, 11.296, 12.572], ["Ni", 3.418, 15.301, 12.601], ["Ni", 3.445, 3.356, 12.397], ["Ni", 0.614, 7.17, 12.583], ["Al", 3.831, 10.742, 12.528], ["Al", 1.048, 14.725, 12.487], ["Al", 0.857, 2.745, 12.46], ["Al", 6.605, 6.761, 12.451], ["Al", 4.872, 13.337, 12.55], ["Al", 4.713, 1.291, 12.4], ["Al", 2.066, 5.289, 12.329], ["Al", -0.716, 9.313, 12.536], ["Al", 0.151, 12.038, 12.624], ["Al", 8.252, 0.08, 12.491], ["Al", 5.74, 3.946, 12.379], ["Al", 2.885, 8.016, 12.6], ["Ni", -0.38, 10.787, 10.545], ["Ni", 5.245, 14.791, 10.523], ["Ni", 5.114, 2.732, 10.457], ["Ni", 2.375, 6.794, 10.505], ["Ni", 3.431, 9.275, 10.539], ["Ni", 0.691, 13.28, 10.542], ["Ni", 0.534, 1.255, 10.501], ["Ni", 6.209, 5.291, 10.476], ["Al", 0.99, 8.758, 10.531], ["Al", -1.756, 12.779, 10.54], ["Al", 6.481, 0.734, 10.47], ["Al", 3.796, 4.784, 10.414], ["Al", 2.056, 11.284, 10.524], ["Al", -0.695, 15.311, 10.518], ["Al", 7.565, 3.282, 10.462], ["Al", 4.817, 7.305, 10.523], ["Al", 5.731, 10.029, 10.522], ["Al", 2.971, 14.037, 10.524], ["Al", 2.801, 2.032, 10.476], ["Al", 0.085, 6.022, 10.499], ["Ta", 4.651, 13.515, 16.839], ["Ta", 1.715, 12.584, 16.932], ["Ta", -1.319, 11.482, 16.893], ["Ta", 4.086, 10.593, 16.826], ["Ta", 1.223, 9.623, 16.899], ["Ta", 6.624, 8.489, 16.796], ["Ta", 3.575, 7.516, 16.887], ["Ta", 0.578, 6.581, 16.917], ["Ta", 5.931, 5.492, 16.823], ["Ta", 2.965, 4.554, 16.897], ["Ta", 0.084, 3.519, 16.813], ["Ta", 5.41, 2.557, 16.825], ["Ta", 2.43, 1.556, 16.944], ["Ta", 7.886, 0.506, 16.907], ["Ta", 2.276, 15.57, 16.805], ["Ta", -0.775, 14.571, 16.864], ["N", 4.037, 15.212, 18.048], ["N", 1.058, 14.229, 18.128], ["N", -1.856, 13.204, 18.129], ["N", 3.421, 12.24, 15.778], ["N", 0.502, 11.244, 18.093], ["N", 5.915, 10.18, 18.075], ["N", 2.994, 9.189, 18.102], ["N", 1.9, 3.222, 15.617], ["N", 5.404, 7.198, 18.101], ["N", 2.432, 6.244, 18.129], ["N", -0.621, 5.154, 18.046], ["N", 4.707, 4.152, 15.807], ["N", 1.831, 3.248, 18.241], ["N", 7.203, 2.2, 18.083], ["N", 4.318, 1.141, 18.109], ["N", 1.255, 0.248, 15.882], ["Ta", 5.948, 14.994, 19.236], ["Ta", 2.916, 13.757, 19.262], ["Ta", -0.044, 12.798, 19.458], ["Ta", 5.137, 11.92, 19.18], ["Ta", 2.414, 10.971, 19.261], ["Ta", -0.616, 9.744, 19.226], ["Ta", 4.768, 8.895, 19.278], ["Ta", 1.63, 7.924, 19.253], ["Ta", -1.104, 6.977, 19.217], ["Ta", 4.262, 5.713, 19.26], ["Ta", 1.176, 4.973, 19.311], ["Ta", 6.462, 3.893, 19.218], ["Ta", 3.777, 2.936, 19.223], ["Ta", 0.665, 1.715, 19.25], ["Ta", 6.134, 0.759, 19.412], ["Ta", 0.301, 15.943, 19.191], ["N", 7.99, 0.577, 20.689], ["N", 2.181, 15.536, 20.491], ["N", -0.74, 14.535, 20.585], ["N", 4.716, 13.57, 20.559], ["N", 1.818, 12.59, 20.684], ["N", -1.419, 11.471, 20.456], ["N", 4.103, 10.489, 20.608], ["N", 1.157, 9.61, 20.591], ["N", 6.536, 8.532, 20.627], ["N", 3.599, 7.535, 20.554], ["N", 0.544, 6.494, 20.656], ["N", 6.048, 5.606, 20.566], ["N", 3.003, 4.562, 20.632], ["N", 0.038, 3.542, 20.565], ["N", 5.425, 2.453, 20.601], ["N", 2.469, 1.583, 20.559], ["Ta", 1.431, 0.14, 21.967], ["Ta", 4.044, 15.302, 21.694], ["Ta", 1.059, 14.359, 21.901], ["Ta", -1.97, 13.113, 21.897], ["Ta", 3.678, 12.17, 21.991], ["Ta", 0.435, 11.322, 21.73], ["Ta", 5.901, 10.332, 21.908], ["Ta", 2.833, 9.139, 21.969], ["Ta", 0.135, 8.18, 21.97], ["Ta", 5.369, 7.181, 21.907], ["Ta", 2.365, 6.36, 21.959], ["Ta", -0.714, 5.102, 21.969], ["Ta", 4.967, 4.166, 21.934], ["Ta", 1.851, 3.185, 21.892], ["Ta", 7.192, 2.324, 21.922], ["Ta", 4.138, 1.085, 21.906], ["N", 0.667, 1.881, 23.066], ["N", 6.048, 0.801, 23.034], ["N", 0.506, 15.845, 25.395], ["N", 5.843, 14.921, 22.996], ["N", 2.921, 13.906, 23.025], ["N", -0.054, 12.902, 23.102], ["N", 5.341, 11.911, 25.242], ["N", 2.247, 10.928, 23.074], ["N", -0.632, 9.882, 23.061], ["N", 4.751, 8.871, 23.098], ["N", 1.807, 7.915, 25.322], ["N", 7.182, 6.892, 23.117], ["N", 4.191, 5.855, 23.125], ["N", 1.185, 4.861, 23.06], ["N", 6.558, 3.802, 25.291], ["N", 3.619, 2.86, 23.085], ["Ta", 2.469, 1.45, 24.323], ["Ta", 7.874, 0.563, 24.262], ["Ta", 2.259, 15.526, 24.259], ["Ta", -0.694, 14.591, 24.295], ["Ta", 4.756, 13.61, 24.288], ["Ta", 1.717, 12.586, 24.37], ["Ta", -1.329, 11.561, 24.22], ["Ta", 4.153, 10.605, 24.267], ["Ta", 1.171, 9.541, 24.351], ["Ta", 6.545, 8.518, 24.366], ["Ta", 3.597, 7.552, 24.358], ["Ta", 0.644, 6.56, 24.328], ["Ta", 6.005, 5.479, 24.317], ["Ta", 2.982, 4.528, 24.299], ["Ta", -0.062, 3.542, 24.341], ["Ta", 5.397, 2.421, 24.246], ["Ni", -1.366, 13.164, 26.513], ["Ni", 2.383, 11.829, 26.676], ["Ni", 3.846, 5.324, 26.573], ["Ni", 6.638, 1.057, 26.502], ["Ni", 3.243, 14.524, 26.466], ["Ni", 5.932, 10.583, 26.538], ["Ni", -0.577, 6.359, 26.517], ["Ni", 3.017, 2.887, 26.447], ["Al", 5.641, 15.198, 26.602], ["Al", 0.104, 11.241, 26.516], ["Al", 2.377, 7.137, 26.931], ["Al", 5.443, 3.45, 26.767], ["Al", 4.62, 12.663, 26.908], ["Al", -0.866, 8.786, 26.864], ["Al", 1.355, 4.679, 26.635], ["Al", 4.241, 0.794, 26.68], ["Al", 0.854, 14.15, 26.567], ["Al", 3.55, 9.639, 26.706], ["Al", 5.46, 7.092, 26.529], ["Al", 0.658, 1.844, 26.573], ["Ni", 1.354, 15.243, 28.624], ["Ni", 4.079, 11.126, 28.604], ["Ni", 6.756, 7.196, 28.661], ["Ni", 1.135, 3.163, 28.576], ["Ni", 0.116, 0.64, 28.581], ["Ni", 0.348, 12.686, 28.555], ["Ni", 2.958, 8.62, 28.742], ["Ni", 5.726, 4.751, 28.65], ["Al", 2.54, 1.211, 28.648], ["Al", 2.717, 13.235, 28.687], ["Al", 5.451, 9.178, 28.697], ["Al", -0.279, 5.162, 28.701], ["Al", -1.088, 14.649, 28.615], ["Al", 1.599, 10.58, 28.68], ["Al", 4.303, 6.653, 28.835], ["Al", 7.089, 2.596, 28.635], ["Al", 3.652, 15.894, 28.578], ["Al", -1.898, 11.821, 28.618], ["Al", 0.672, 7.885, 28.757], ["Al", 3.407, 3.992, 28.613], ["Ni", 6.745, 1.144, 30.621], ["Ni", -1.475, 13.185, 30.62], ["Ni", 1.242, 9.196, 30.69], ["Ni", 3.973, 5.15, 30.682], ["Ni", 2.919, 2.666, 30.632], ["Ni", 3.084, 14.694, 30.632], ["Ni", 5.827, 10.688, 30.643], ["Ni", 0.152, 6.643, 30.69], ["Al", 5.363, 3.178, 30.631], ["Al", 5.539, 15.206, 30.629], ["Al", -0.113, 11.202, 30.673], ["Al", 2.571, 7.165, 30.739], ["Al", 4.308, 0.65, 30.644], ["Al", 4.477, 12.674, 30.634], ["Al", -1.2, 8.665, 30.678], ["Al", 1.528, 4.638, 30.647], ["Al", 0.628, 1.912, 30.637], ["Al", 0.797, 13.947, 30.642], ["Al", 3.542, 9.93, 30.679], ["Al", 6.268, 5.919, 30.689]]}}}, "run_times": ["r²SCAN relaxation of a bulk crystal, in our DFT code (5 atoms): 24 s on 16 vCPUs (AMD EPYC).", "r²SCAN relaxation of a bulk crystal, in our DFT code (2 atoms): 6 s on 8 vCPUs (AMD EPYC).", "r²SCAN relaxation of the bulk crystals on their common plane lattice, in our DFT code (5 atoms): 160 s on 16 vCPUs (AMD EPYC).", "search for the stack's forms with the learned potentials PET-MAD-XS and PET-MAD, 2 runs (312 atoms): 1,653 to 2,581 s each on 32 vCPUs (Intel Xeon).", "r²SCAN relaxation of the stack, in our DFT code, 11 runs (312 to 317 atoms): 57 to 278 s each on one H100.", "r²SCAN single point of a strained bulk crystal, in our DFT code (5 atoms): 275 s on 16 vCPUs (AMD EPYC).", "r²SCAN single point, in our DFT code, 6 runs (212 to 312 atoms): 163 to 215 s each on one H100.", "r²SCAN relaxation of one of the parted halves, in our DFT code, 5 runs (100 to 212 atoms): 14 to 55 s each on one H100.", "PBEsol relaxation of a bulk crystal, in our DFT code (5 atoms): 54 s on 16 vCPUs (Intel Xeon).", "PBEsol single point, in our DFT code, 5 runs (212 to 312 atoms): 75 to 96 s each on one H100.", "RPBE relaxation of a bulk crystal, in our DFT code (5 atoms): 22 s on 16 vCPUs (AMD EPYC).", "RPBE single point, in our DFT code, 6 runs (100 to 312 atoms): 24 to 114 s each on one H100.", "r²SCAN relaxation of one of the parted halves, in our DFT code (100 atoms): 277 s on 16 vCPUs (AMD EPYC 9755).", "r²SCAN single point, in our DFT code, 3 runs (100 atoms): 1,020 to 2,229 s each on 16 vCPUs (AMD EPYC, AMD EPYC 9755, Intel Xeon).", "PBEsol single point, in our DFT code, 3 runs (100 atoms): 278 to 520 s each on 16 vCPUs (AMD EPYC, Intel Xeon).", "RPBE single point, in our DFT code, 2 runs (100 atoms): 523 to 1,576 s each on 16 vCPUs (AMD EPYC, Intel Xeon).", "r²SCAN transmission in our DFT code, 3 runs (512 atoms): 486 to 560 s each on one H100.", "PBEsol transmission in our DFT code, 2 runs (512 atoms): 429 to 502 s each on one H100.", "LAK transmission in our DFT code, 2 runs (512 atoms): 610 to 638 s each on one H100.", "search for forms with N moved into an interface with the learned potentials PET-MAD-XS and PET-MAD (312 atoms): 2,810 s on 32 vCPUs (Intel Xeon).", "RPBE single point, in our DFT code, in which at least one calculation stopped for want of memory: 729 s on 16 vCPUs (Intel Xeon)."]}